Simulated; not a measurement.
{"formula": "BeO", "space_group": "P6_3mc", "property": "relaxed structure and ground state", "method": {"name": "rVV10", "program": "VASP 6.6.1", "in_general": "The crystal is relaxed with density functional theory in VASP, a plane-wave PAW code, using rVV10, a nonlocal van der Waals functional, with spin. DFT starts from a learned potential's guess (PET-MAD or PET-OMat) where that lies near the starting structure, and from the starting structure too where the guess goes far. A few collinear magnetic orders are tried wherever a moment survives, and the relaxation keeps the starting symmetry unless such an order lowers it. All this is at 0 K, for perfectly ordered crystals, without zero-point energy, spin–orbit coupling or a Hubbard U. VASP gives the energies, forces and stresses, and our own optimiser moves the atoms and the cell, with the stress corrected for the finite cutoff."}, "structure": {"cell": {"a": 2.72, "c": 4.421}, "sites": [["Be", "2b", "1/3", "2/3", 0], ["O", "2b", "1/3", "2/3", 0.3775]], "relaxed_in": "rVV10", "starting_structure": "a measured one from the Crystallography Open Database", "before_relaxation": {"space_group": "P6_3mc", "cell": {"a": 2.698, "c": 4.38}, "sites": [["Be", "2b", "1/3", "2/3", 0], ["O", "2b", "1/3", "2/3", 0.378]]}}, "values": {"volume_Å3_per_atom": 7.08, "density_g_per_cm3": 2.93, "formation_energy_eV_per_atom": -2.924, "band_gap_eV": 7.38, "least_direct_gap_eV": 7.38, "magnetic_order": "none"}, "measured": ["Measured at an unlisted temperature: a = 2.698 Å and c = 4.380 Å (Wyckoff, Crystal Structures, volume 1, 1963; COD 9008861). The relaxed volume is 2.6% larger. In the measured cell, the relaxed fractional coordinates put every atom within 0.01 Å of its measured place."], "notes_on_the_results": {"notes": ["Relaxed BeO: space group P6_3mc, 4 atoms in the primitive cell, 7.08 Å³ per atom, 2.93 g/cm³", "Neighbours: Be has 4 O (3 at 1.66 and 1 at 1.67 Å) [BeO₄ tetrahedron]. O has 4 Be (3 at 1.66 and 1 at 1.67 Å). The shortest Be–Be distance is 2.71 Å.", "Formation energy: −2.924 eV per atom, from hcp Be (space group P6_3/mmc) and O₂ molecules.", "Magnetism: no moments survive from a start with parallel spins.", "Band gap (rVV10): 7.38 eV, direct, at Γ."]}, "run_times": {"this_calculation": ["VASP, rVV10 single point, 2 runs (4 atoms): 9 s (847 k-points) and 13 s (196 k-points, spin-polarised, light settings) on 16 vCPUs (AMD EPYC).", "The learned potential PET-OMat, finite-difference Hessian to precondition DFT's relaxation (4 atoms): 10 s on 4 vCPUs (AMD EPYC).", "VASP, rVV10 relaxation (4 atoms, 196 k-points, 3 steps): 14 s on 16 vCPUs (AMD EPYC).", "VASP, rVV10 single point with band energies (4 atoms, 405 k-points, bands at 177 k-points): 17 s on 16 vCPUs (AMD EPYC).", "Together these used 15 vCPU-minutes."]}}